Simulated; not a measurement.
{"formula": "TaIrAl", "space_group": "I4mm", "property": "Bader charges", "method": {"name": "r²SCAN, with Bader's analysis of the density", "program": "our DFT code", "known_error": "In our tests on over 100 crystals, our DFT code's and VASP's mean charges of an element differed by 0.01 e in the median, and by about 0.3 e at most, in perchlorates, where our DFT code's match a calculation with all the electrons."}, "notes": ["A Bader charge is not an oxidation state: in a salt it's usually smaller, and in an alloy it also counts how the atoms share the space.", "Our own script averages the atoms' charges, and gives any maximum of the density on a bond between two like atoms of a non-metal or metalloid to those atoms.", "Electrons between the atoms, as in an electride, count as an atom's unless the density has a maximum there.", "The values leave out spin–orbit coupling."], "caution": "The crystal's structure or ground state is in some doubt; see the notes after the results.", "values": {"mean_charges_e": {"Ta": 0.53, "Ir": -2.0, "Al": 1.46}, "mean_basin_volumes_Å3": {"Ta": 16.3, "Ir": 21.7, "Al": 7.6}}, "structure": {"cell": {"a": 2.906, "c": 10.796}, "sites": [["Ta", "2a", 0, 0, 0], ["Ir", "2a", 0, 0, 0.3258], ["Al", "2a", 0, 0, 0.6827]], "relaxed_in": "r²SCAN", "starting_structure": "a calculated one from the Alexandria database"}, "ground_state": {"method": "r²SCAN", "program": "our DFT code", "energy_above_hull_meV_per_atom": 91, "magnetic_order": "none"}, "notes_on_the_results": {"notes": ["The remaining notes are on the crystal's structure and ground state.", "Another structure of this formula, one from OQMD in space group P-62m, lies 38 meV per atom below the crystal."]}, "run_times": {"this_property": ["Our DFT code, r²SCAN single point with Bader charges (3 atoms, 4,608 k-points): 21 s on 4 vCPUs (Intel Xeon)."]}}